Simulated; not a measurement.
{"material": "amorphous SiO₂/largely crystalline HfO₂ with an oxide layer of 50% La and 50% Nb, at 10.9×10¹⁴ cations/cm²", "family": "thinner and thicker dipole layers between amorphous silica and largely crystalline hafnia", "design": {"dopant": "La", "codopant": "Nb", "share": 50, "cations": 12}, "added_cations_1e14_per_cm2": {"La": 5.44, "Nb": 5.44}, "method": "Learned potentials made this structure. NEP89 quenched the two films, and PET-MAD relaxed them, and then, with every mass set to 25 u, melted the middle of the stack at 5000 K, held it at 3200 K for 4.5 ps, cooled it to 1400 K in 9 ps and then to 100 K, and relaxed it. r²SCAN at 500 eV (PAW, Γ point, dipole correction) then relaxed it for up to 12 steps, towards 0.12 eV/Å. Atoms tagged 0 stayed where the potentials put them, and those tagged 2 moved as one body. The undoped stacks' and crystalline oxides' values were calculated beforehand in the DFT code, with the same PAW files. A threshold shift is the vacuum step of a blank, which is the same stack with a layer of HfO₂, less this stack's. The blank's layer has as many cations as this one. What HSE06 adds to the blank is taken from a blank with eight. No cell was tested for whether bonds still join the silica to the hafnia.", "check_against_measurements": "At this dose the method failed its check. With La, Al and Y, mean shifts from the blank were 0.37 V off, where predicting no shift gives 0.29, though the three came out in the measured order. From the stack with no layer, which wasn't the check's zero, they were 0.20 V off. The measured values were interpolated or scaled from other doses, and the other elements and quantities are unchecked at this one. Measured with La alone, in other stacks: −55 mV for each 10¹⁴/cm² (Suarez-Segovia et al., IEEE Electron Device Letters), and −0.35 V from a cap of unknown dose (Sato et al., VLSI Symposium 2008). No measured shift was compared for Nb.", "limits": "There is no silicon channel, gate metal or fixed charge, and the layer was put at the interface by hand. The potentials have no explicit long-range electrostatics. PET-MAD's energies favour large dipoles more than r²SCAN's do, so it probably exaggerates differences between layers. The slab's free faces can set its gap. The melt's height is fixed by an assumed volume for each oxide, which the added thickness mostly repeats.", "note": "This is one small glass. Its step scatters from glass to glass by 0.6 to 1.2 V, depending on the layer, so only the mean of many is a prediction. A state's shares are as the DFT code divides it among the atoms, and another division would give other shares.", "zero_of_the_shifts": "The blank only adds HfO₂ to HfO₂, which should shift nothing, yet its vacuum step lies 0.41 ± 0.05 V from that of the stack with no layer, for an unknown cause. So the zero of these shifts is unsure by about that much, and those from the blank were mostly more negative than the measured ones.", "threshold_shift_of_all_cells_V": {"mean": -0.447, "standard_error": 0.075, "cells": 128, "mean_from_the_stack_with_no_layer": -0.037}, "r2SCAN": {"vacuum_step_hafnia_less_silica_eV": -1.464, "slab_gap_eV": 3.606, "highest_filled_state_shares": {"O": 0.87, "Si": 0.0, "Hf": 0.0, "La": 0.11, "Nb": 0.01}, "lowest_empty_state_shares": {"O": 0.32, "Si": 0.0, "Hf": 0.07, "La": 0.02, "Nb": 0.59}, "threshold_shift_V": -0.263, "largest_force_left_eV_per_angstrom": 0.061, "dopants": {"La": {"effective_coordination_number": 5.27, "oxygen_bond_angstrom": 2.45, "share_of_its_oxygens_on_Si": 0.23, "share_of_its_oxygens_on_Hf": 0.31}, "Nb": {"effective_coordination_number": 4.61, "oxygen_bond_angstrom": 1.925, "share_of_its_oxygens_on_Si": 0.0, "share_of_its_oxygens_on_Hf": 0.66}}, "Si_O_Si_bridges": 46, "oxygens_on_one_Si": 4, "O_O_bonds": 0}, "structure_from_the_learned_potentials": {"cell_angstrom": [10.5, 10.5, 31.0], "elements": "O O O Si O Si Si Si Si O O O Si O O Si O O Si O Si O O Si O Si O Si O Si O O O O O Si O O Si O Si O O O O O O Si O O O O O O O Si O Si Si Si Si O Si O O O O O Si O O O O Hf O Hf Hf O O O O O O O O O Hf Hf O O O Hf O Hf O O O O Hf O Hf O O O Hf O Hf Hf O O O O Hf Hf Hf O Hf Hf O Hf O O O Hf Hf Hf O O O Hf O Hf O O O O O O O O Hf O O O O O La Nb Nb La O O O O Nb Nb O La O O O O O O O O O La O O O Nb O O O La La O O Nb", "tags": "101001111001011111000011000010001111110101010010000100011110101101010100221221221222211121211122222122112111212212211112111122121221112121111222111111111111111111111111111111111111", "positions_angstrom": [[2.712, 5.313, 10.307], [8.64, 5.703, 7.508], [2.302, 9.828, 9.088], [5.654, 4.928, 6.698], [6.681, 10.021, 8.807], [5.915, 0.92, 9.125], [10.259, 3.342, 11.348], [2.419, 6.476, 11.456], [1.596, 4.809, 9.237], [6.353, 4.644, 8.144], [8.553, 8.902, 7.389], [0.611, 2.679, 12.568], [1.719, 0.686, 8.489], [9.259, 4.379, 12.169], [7.252, 6.106, 11.612], [10.133, 0.748, 10.416], [4.492, 0.754, 9.946], [3.351, 8.826, 15.707], [2.967, 1.622, 5.919], [2.766, 3.223, 5.608], [8.082, 9.222, 8.887], [2.188, 3.916, 7.977], [7.996, 8.056, 10.04], [1.293, 1.152, 12.691], [8.873, 7.211, 5.36], [7.969, 4.474, 8.354], [9.904, 9.843, 5.348], [2.728, 4.519, 6.562], [1.376, 6.072, 12.585], [0.227, 0.651, 5.889], [0.451, 7.987, 6.73], [4.494, 1.259, 5.426], [6.743, 3.566, 11.946], [9.232, 10.228, 9.577], [8.276, 4.472, 9.892], [2.843, 8.346, 9.324], [0.992, 1.393, 9.722], [6.165, 8.41, 11.913], [8.563, 2.838, 5.966], [0.259, 0.195, 11.827], [8.208, 5.837, 5.937], [6.841, 1.66, 10.234], [2.876, 1.287, 7.514], [9.358, 2.142, 10.74], [8.455, 3.114, 7.58], [5.592, 3.574, 5.832], [6.827, 3.16, 20.108], [9.53, 8.482, 6.176], [0.432, 0.506, 7.505], [6.58, 5.996, 5.889], [1.726, 0.815, 5.227], [3.86, 6.96, 12.097], [4.114, 5.325, 6.823], [0.811, 6.047, 8.516], [7.326, 1.817, 5.551], [7.611, 7.692, 11.618], [3.942, 9.623, 12.038], [4.125, 0.654, 11.556], [4.616, 8.259, 11.486], [1.43, 6.865, 7.264], [6.77, 1.928, 11.864], [1.761, 5.754, 6.113], [7.791, 4.642, 11.421], [0.528, 4.038, 10.148], [8.563, 4.352, 5.281], [7.352, 4.904, 17.684], [5.712, 1.647, 7.665], [4.383, 8.258, 9.86], [5.797, 2.002, 6.094], [8.522, 7.956, 12.916], [2.737, 7.598, 7.894], [9.898, 2.016, 5.585], [8.179, 3.1, 23.959], [9.653, 10.099, 25.344], [2.379, 4.613, 18.006], [9.655, 3.1, 25.344], [1.816, 8.349, 24.241], [1.407, 8.372, 21.901], [0.449, 4.848, 25.712], [2.929, 6.599, 23.956], [9.609, 1.472, 22.008], [5.65, 6.601, 23.762], [8.508, 1.351, 25.772], [3.257, 4.85, 25.77], [8.177, 6.603, 23.96], [9.417, 8.149, 21.585], [5.296, 3.259, 21.574], [7.895, 8.527, 20.251], [0.448, 8.35, 25.715], [2.727, 2.576, 16.53], [5.649, 10.1, 23.763], [5.45, 10.186, 21.663], [4.247, 4.914, 21.732], [10.469, 6.379, 21.685], [0.402, 3.099, 23.756], [5.697, 1.349, 25.719], [2.931, 3.1, 23.956], [8.508, 8.352, 25.773], [4.403, 3.098, 25.346], [0.348, 3.703, 15.228], [7.066, 1.351, 24.248], [3.256, 1.35, 25.769], [6.849, 4.592, 22.18], [3.973, 10.037, 20.157], [7.068, 4.85, 24.246], [2.579, 8.124, 18.57], [2.672, 4.917, 20.105], [5.013, 6.841, 21.771], [0.4, 10.098, 23.757], [9.529, 4.622, 21.994], [0.4, 6.6, 23.757], [8.509, 4.852, 25.772], [4.198, 3.402, 17.666], [7.064, 8.351, 24.249], [1.818, 4.848, 24.241], [1.474, 10.273, 20.096], [8.176, 3.196, 18.513], [2.91, 1.366, 20.3], [9.398, 3.019, 20.072], [4.4, 10.099, 25.347], [9.905, 4.219, 17.789], [1.593, 2.953, 19.944], [0.188, 1.651, 17.084], [8.165, 3.016, 21.671], [1.817, 1.35, 24.24], [9.653, 6.6, 25.344], [8.169, 6.637, 19.515], [5.698, 4.849, 25.716], [6.794, 8.531, 22.072], [4.401, 6.598, 25.346], [5.652, 3.099, 23.762], [0.015, 10.118, 21.536], [6.184, 6.43, 14.428], [5.919, 7.181, 17.046], [3.255, 8.35, 25.768], [5.862, 7.468, 20.03], [0.448, 1.35, 25.712], [4.148, 8.588, 22.061], [1.608, 4.798, 22.018], [1.681, 1.377, 22.062], [0.473, 3.034, 21.579], [2.928, 10.1, 23.957], [8.177, 10.101, 23.96], [5.696, 8.35, 25.721], [2.739, 1.336, 12.006], [8.439, 6.566, 15.789], [9.269, 1.84, 14.55], [2.702, 8.626, 20.324], [0.931, 3.364, 16.927], [2.267, 0.05, 16.348], [4.013, 3.171, 19.865], [1.161, 0.774, 14.239], [6.112, 2.573, 17.637], [6.832, 1.477, 22.156], [9.285, 10.164, 17.62], [6.316, 6.291, 18.571], [7.864, 1.334, 12.874], [10.071, 6.709, 17.821], [7.842, 3.879, 14.922], [3.266, 6.784, 20.644], [8.775, 10.319, 15.791], [4.05, 1.186, 18.278], [0.785, 6.071, 19.911], [1.924, 7.738, 10.522], [9.313, 9.998, 19.883], [0.398, 9.324, 17.383], [5.32, 1.375, 12.359], [7.226, 8.458, 15.031], [0.99, 6.414, 16.041], [4.314, 1.445, 21.758], [8.079, 1.227, 18.091], [6.808, 5.216, 15.624], [5.009, 4.59, 16.196], [8.241, 8.668, 17.952], [6.007, 10.185, 16.76], [10.27, 5.882, 14.159], [3.298, 6.846, 16.511], [6.509, 10.21, 19.845], [4.731, 5.315, 18.81], [5.969, 0.708, 18.18]]}, "structure_after_r2SCAN": {"cell_angstrom": [10.5, 10.5, 31.0], "elements": "O O O Si O Si Si Si Si O O O Si O O Si O O Si O Si O O Si O Si O Si O Si O O O O O Si O O Si O Si O O O O O O Si O O O O O O O Si O Si Si Si Si O Si O O O O O Si O O O O Hf O Hf Hf O O O O O O O O O Hf Hf O O O Hf O Hf O O O O Hf O Hf O O O Hf O Hf Hf O O O O Hf Hf Hf O Hf Hf O Hf O O O Hf Hf Hf O O O Hf O Hf O O O O O O O O Hf O O O O O La Nb Nb La O O O O Nb Nb O La O O O O O O O O O La O O O Nb O O O La La O O Nb", "tags": "101001111001011111000011000010001111110101010010000100011110101101010100221221221222211121211122222122112111212212211112111122121221112121111222111111111111111111111111111111111111", "positions_angstrom": [[2.764, 5.296, 10.264], [8.64, 5.703, 7.508], [2.284, 9.831, 9.093], [5.654, 4.928, 6.698], [6.681, 10.021, 8.807], [5.91, 0.919, 9.115], [10.248, 3.363, 11.265], [2.541, 6.472, 11.407], [1.617, 4.821, 9.22], [6.353, 4.644, 8.144], [8.553, 8.902, 7.389], [0.631, 2.728, 12.459], [1.719, 0.686, 8.489], [9.265, 4.365, 12.142], [7.36, 6.176, 11.686], [10.122, 0.754, 10.409], [4.48, 0.752, 9.911], [3.39, 9.423, 15.214], [2.967, 1.622, 5.919], [2.766, 3.223, 5.608], [8.082, 9.222, 8.887], [2.188, 3.916, 7.977], [8.031, 7.957, 9.898], [1.271, 1.2, 12.652], [8.873, 7.211, 5.36], [7.969, 4.474, 8.354], [9.904, 9.843, 5.348], [2.728, 4.519, 6.562], [1.518, 6.12, 12.554], [0.227, 0.651, 5.889], [0.451, 7.987, 6.73], [4.494, 1.259, 5.426], [6.708, 3.627, 11.903], [9.214, 10.214, 9.604], [8.266, 4.516, 9.894], [2.872, 8.368, 9.295], [0.977, 1.403, 9.708], [6.262, 8.547, 11.701], [8.563, 2.838, 5.966], [0.24, 0.215, 11.823], [8.208, 5.837, 5.937], [6.814, 1.686, 10.223], [2.876, 1.287, 7.514], [9.336, 2.151, 10.703], [8.455, 3.114, 7.58], [5.592, 3.574, 5.832], [6.779, 3.934, 19.601], [9.53, 8.482, 6.176], [0.432, 0.506, 7.505], [6.58, 5.996, 5.889], [1.726, 0.815, 5.227], [4.015, 6.957, 11.976], [4.114, 5.325, 6.823], [0.811, 6.047, 8.516], [7.326, 1.817, 5.551], [7.676, 7.763, 11.492], [3.994, 9.624, 11.991], [4.104, 0.663, 11.511], [4.701, 8.303, 11.381], [1.43, 6.865, 7.264], [6.71, 1.986, 11.84], [1.761, 5.754, 6.113], [7.795, 4.685, 11.424], [0.511, 4.071, 10.088], [8.563, 4.352, 5.281], [7.293, 5.693, 17.259], [5.712, 1.647, 7.665], [4.427, 8.311, 9.767], [5.797, 2.002, 6.094], [8.686, 8.207, 12.64], [2.737, 7.598, 7.894], [9.898, 2.016, 5.585], [8.128, 3.93, 23.436], [9.602, 10.93, 24.821], [2.36, 5.362, 17.502], [9.603, 3.93, 24.821], [1.764, 9.179, 23.718], [1.389, 9.222, 21.407], [0.398, 5.678, 25.189], [2.877, 7.429, 23.433], [9.576, 2.296, 21.514], [5.598, 7.431, 23.24], [8.456, 2.181, 25.25], [3.205, 5.68, 25.248], [8.126, 7.433, 23.437], [9.412, 8.977, 21.053], [5.254, 4.069, 21.057], [7.867, 9.323, 19.759], [0.397, 9.18, 25.192], [2.72, 3.23, 16.17], [5.597, 10.93, 23.24], [5.434, 11.013, 21.152], [4.197, 5.716, 21.217], [10.428, 7.19, 21.16], [0.351, 3.929, 23.233], [5.646, 2.179, 25.196], [2.88, 3.93, 23.433], [8.457, 9.182, 25.25], [4.351, 3.928, 24.823], [0.372, 4.22, 14.877], [7.015, 2.181, 23.725], [3.204, 2.18, 25.246], [6.8, 5.418, 21.656], [3.951, 10.877, 19.704], [7.016, 5.681, 23.723], [2.717, 9.007, 18.057], [2.653, 5.738, 19.578], [4.964, 7.638, 21.258], [0.348, 10.928, 23.234], [9.487, 5.449, 21.472], [0.349, 7.43, 23.234], [8.458, 5.682, 25.249], [4.201, 4.136, 17.202], [7.013, 9.181, 23.726], [1.767, 5.678, 23.718], [1.456, 11.087, 19.558], [8.133, 3.972, 18.0], [2.893, 2.171, 19.823], [9.354, 3.824, 19.571], [4.348, 10.929, 24.824], [9.857, 4.913, 17.278], [1.549, 3.749, 19.412], [0.197, 2.247, 16.827], [8.122, 3.83, 21.15], [1.765, 2.18, 23.717], [9.602, 7.43, 24.821], [8.101, 7.397, 19.114], [5.646, 5.679, 25.194], [6.769, 9.366, 21.575], [4.349, 7.428, 24.824], [5.601, 3.929, 23.239], [0.018, 10.962, 21.036], [6.134, 7.211, 14.054], [5.901, 7.96, 16.585], [3.204, 9.18, 25.246], [5.807, 8.319, 19.54], [0.397, 2.181, 25.189], [4.12, 9.394, 21.552], [1.561, 5.616, 21.501], [1.627, 2.186, 21.539], [0.428, 3.864, 21.045], [2.876, 10.93, 23.434], [8.126, 10.931, 23.437], [5.645, 9.18, 25.199], [2.706, 1.313, 11.936], [8.389, 7.298, 15.43], [9.262, 2.422, 14.358], [2.71, 9.441, 19.83], [0.944, 3.977, 16.582], [2.412, 0.55, 16.204], [3.976, 3.954, 19.363], [1.142, 0.99, 14.217], [6.113, 3.358, 17.11], [6.786, 2.296, 21.646], [9.394, 10.904, 17.302], [6.262, 7.094, 18.126], [7.772, 1.398, 12.888], [10.004, 7.434, 17.341], [7.854, 4.661, 14.532], [3.204, 7.595, 20.174], [8.857, 10.919, 15.46], [4.142, 1.93, 17.832], [0.769, 6.892, 19.391], [2.002, 7.738, 10.508], [9.279, 10.877, 19.412], [0.393, 9.894, 17.05], [5.254, 1.446, 12.322], [7.237, 9.256, 14.676], [0.917, 7.093, 15.574], [4.271, 2.27, 21.289], [8.073, 2.017, 17.496], [6.778, 5.987, 15.221], [4.954, 5.362, 15.749], [8.204, 9.465, 17.593], [5.993, 10.952, 16.196], [10.138, 6.426, 13.806], [3.279, 7.417, 15.87], [6.495, 11.032, 19.339], [4.67, 6.121, 18.373], [6.041, 1.473, 17.633]]}, "run_times": ["melt and quench of 2 cells with the learned potential PET-MAD, 64 runs (180 atoms): 2,250 to 5,180 s each on 4 vCPUs (AMD EPYC, Intel Xeon).", "r²SCAN relaxation, 128 runs (180 atoms): 137 to 967 s each on 16 vCPUs (AMD EPYC, Intel Xeon).", "HSE06 single point, 4 runs (180 atoms): 591 to 1,078 s each on 16 vCPUs (AMD EPYC, Intel Xeon)."]}